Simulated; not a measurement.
{"formula": "C9H12N2O4", "space_group": "Cc", "property": "relaxed structure and formation energy", "method": {"name": "r²SCAN+rVV10", "program": "dft", "known_error": "On molecular and organic crystals with hydrogen in our tests, none with a Hubbard U, it put 14 formation energies 0.1 eV per atom below their measured enthalpies, and made volumes 5% too small, on average. Its competing phases and elements may have used any of our builds. Put on one zero, their energies agreed within 0.13 meV per atom in nine of ten, but about one magnetic run in fifty ended in another state."}, "notes": ["The hull is built from a list of measured and predicted phases of these elements, in the same method. Most of those were relaxed by a learned potential and then loosely by DFT, which in a few left the potential's cell as it was.", "The formation energy leaves out zero-point energy, which matters with so much hydrogen, and in our tests those of compounds rich in N–H bonds lay 0.06 to 0.19 eV per atom below their measured enthalpies.", "The cohesive energy is relative to free atoms, and not to free molecules.", "An organic compound can lie far above the hull and still keep, since its bonds change only over high barriers.", "The groups are judged by their atoms' distances, and leave out bonds to metals.", "A label such as C1 counts that element's sites, in the structure's order.", "The formation energy is relative to graphite, H₂ molecules, O₂ molecules and N₂ molecules.", "Our list of phases has no other structure of this formula, so none was compared.", "In a crystal of molecules, the gap in r²SCAN+rVV10 was typically 35 to 45% narrower than by G₀W₀ in our tests."], "caution": "Some of these results are doubtful; see the notes after them.", "structure": {"cell": {"a": 14.014, "b": 8.968, "c": 9.956, "beta": 127.9}, "sites": [["C", "4a", -0.0044, 0.0141, 0.0172], ["C", "4a", 0, 0.2282, 0.5], ["C", "4a", 0.0394, 0.3081, 0.6615], ["C", "4a", 0.0846, 0.098, 0.5302], ["C", "4a", 0.1864, 0.327, 0.2207], ["C", "4a", 0.2506, 0.2592, 0.3755], ["C", "4a", 0.2977, 0.1519, 0.2235], ["C", "4a", 0.3999, 0.3891, 0.9448], ["C", "4a", 0.4718, 0.1635, 0.8653], ["H", "4a", 0.0262, 0.053, 0.1417], ["H", "4a", 0.035, 0.4906, 0.308], ["H", "4a", 0.0898, 0.0867, 0.4256], ["H", "4a", 0.1219, 0.4168, 0.1684], ["H", "4a", 0.1753, 0.1056, 0.65], ["H", "4a", 0.1764, 0.2745, -0.0003], ["H", "4a", 0.2543, 0.2782, 0.4851], ["H", "4a", 0.3361, 0.0769, 0.1835], ["H", "4a", 0.3334, 0.3911, 0.8065], ["H", "4a", 0.376, 0.0767, 0.4708], ["H", "4a", 0.3524, 0.3762, -0.001], ["H", "4a", 0.4715, 0.3897, 0.4348], ["O", "4a", 0.0617, 0.4286, 0.4137], ["O", "4a", 0.1147, 0.2469, 0.8014], ["O", "4a", 0.376, 0.1622, 0.7214], ["O", "4a", 0.4871, 0.0677, 0.1412], ["N", "4a", 0.2177, 0.2589, 0.1294], ["N", "4a", 0.3192, 0.1502, 0.374]], "relaxed_in": "r²SCAN+rVV10", "before_relaxation": {"source": "a measured one from the Crystallography Open Database", "space_group": "Cc", "cell": {"a": 14.932, "b": 8.976, "c": 10.1, "beta": 127.96}, "sites": [["C", "4a", 0, 0.0075, 0], ["C", "4a", 0.0123, 0.2298, 0.5133], ["C", "4a", 0.0498, 0.3259, 0.6648], ["C", "4a", 0.0914, 0.0995, 0.546], ["C", "4a", 0.2037, 0.322, 0.2244], ["C", "4a", 0.2664, 0.2508, 0.3725], ["C", "4a", 0.3081, 0.1564, 0.2189], ["C", "4a", 0.4208, 0.3869, 0.9693], ["C", "4a", 0.4803, 0.1719, 0.8698], ["H", "4a", 0.0213, 0.0729, 0.0918], ["H", "4a", 0.0253, 0.4995, 0.2953], ["H", "4a", 0.1107, 0.0976, 0.4702], ["H", "4a", 0.1515, 0.398, 0.192], ["H", "4a", 0.159, 0.0917, 0.662], ["H", "4a", 0.209, 0.2857, 0.031], ["H", "4a", 0.2657, 0.2684, 0.4627], ["H", "4a", 0.3405, 0.0978, 0.1824], ["H", "4a", 0.3522, 0.3816, 0.8539], ["H", "4a", 0.3811, 0.0847, 0.4509], ["H", "4a", 0.403, 0.3877, 0.0468], ["H", "4a", 0.4721, 0.435, 0.4001], ["O", "4a", 0.0635, 0.4137, 0.4047], ["O", "4a", 0.1296, 0.2815, 0.8059], ["O", "4a", 0.3868, 0.1695, 0.7348], ["O", "4a", 0.4936, 0.0566, 0.1348], ["N", "4a", 0.2317, 0.2612, 0.1316], ["N", "4a", 0.3308, 0.1486, 0.3671]]}}, "values": {"formation_energy_eV_per_atom": -0.372, "energy_above_hull_meV_per_atom": 191, "cohesive_energy_eV_per_atom": 4.76, "band_gap_eV": 4.86, "gap_is_direct": false, "least_direct_gap_eV": 4.93, "density_g_per_cm3": 1.43, "volume_Å3_per_atom": 9.14, "magnetic_order": "none", "covalent_groups_of_non_metals_per_formula_unit": {"C6H7O4": 1, "C3H5N2": 1}, "dimensions_of_bonding": 0, "is_polar": true, "nearest_neighbours_Å": {"H–N": 1.03, "H–O": 1.04, "C–H": 1.07, "C–O": 1.22, "C–C": 1.36}, "neighbours": {"C1, C4 and C8": "2 H at 1.09 Å (109 to 110° apart) and 2 C at 1.54 to 1.56 Å (C–C–C 89 to 90°)", "C2": "4 C (1 at 1.50, 1 at 1.52 and 2 at 1.56 Å)", "C3 and C9": "2 O at 1.22 to 1.33 Å (122 to 125° apart) and 1 C at 1.50 to 1.52 Å", "C5 and C6": "1 H at 1.07 to 1.08 Å, 1 C at 1.36 Å and 1 N at 1.37 to 1.38 Å (C–C–N 107°)", "C7": "1 H at 1.08 Å and 2 N at 1.33 Å (N–C–N 108°)", "H1, H3, H4, H5, H7, H8, H9, H11 and H12": "1 C at 1.07 to 1.09 Å", "H2": "1 O at 1.04 Å, facing 1 O at 1.52 Å (O–H···O 174°)", "H6": "1 N at 1.05 Å, facing 1 O at 1.62 Å (N–H···O 163°)", "H10": "1 N at 1.03 Å, facing 1 O at 1.93 Å (N–H···O 175°)", "O1": "1 H at 1.04 Å and 1 C at 1.33 Å", "O2, O3 and O4": "1 C at 1.22 to 1.28 Å", "N1 and N2": "1 H at 1.03 to 1.05 Å and 2 C at 1.33 to 1.38 Å (C–N–C 109°)"}, "lowest_mixture_of_other_formulas": [{"formula": "(NH4)2CO3·H2O", "space_group": "Pnma", "share_of_atoms": 0.315, "formation_energy_eV_per_atom": -0.855, "structure_is_from": "OQMD"}, {"formula": "C", "share_of_atoms": 0.315}, {"formula": "NH3·H2O", "space_group": "Pbca", "share_of_atoms": 0.259, "formation_energy_eV_per_atom": -0.675}, {"formula": "H2O", "space_group": "R-3", "share_of_atoms": 0.111, "formation_energy_eV_per_atom": -1.067, "structure_is_from": "the Materials Project"}], "energy_above_that_mixture_meV_per_atom": 191}, "measured": ["Measured at an unlisted temperature: a = 14.932 Å, b = 8.976 Å, c = 10.100 Å and β = 127.96° (Chemistry of Materials, 2003; COD 4000268). The relaxed volume is 7.5% smaller. In the measured cell, the relaxed fractional coordinates put the farthest atom 0.52 Å from its measured place."], "notes_on_the_results": {"notes": ["DFT reaches this structure both by itself and after a learned potential has taken the relaxation's first steps. No distortion of lower symmetry was looked for, except any that an order of spins or orbitals brings, so the crystal may be unstable against one.", "Its volume ends 7% smaller and its cell's a ends 6% shorter than in the measured structure from which it began. The calculation leaves out thermal and zero-point expansion.", "The strongest bonds, judged by their lengths, form separate C₆H₇O₄ and C₃H₅N₂ groups, and the shortest contact between those is H–O at 1.52 Å. That joins two of one kind of part, and not parts of different kinds. Between atoms other than H it is O–O at 2.55 Å.", "No moments survive from a start with parallel spins.", "The band gap is indirect, from Γ to the zone-boundary point k = (1, 0, 0). The least direct gap lies at the zone-boundary point k = (1, 0, 0). Here k is in the reciprocal axes of the conventional cell."]}, "run_times": {"relaxation_and_ground_state": ["The learned potential PET-MAD, first guess at the structure, which DFT may not use (54 atoms): 30 s on 4 vCPUs (Intel Xeon).", "r²SCAN+rVV10 single point, 2 runs (54 atoms, 24 k-points, spin-polarised): 22 to 26 s each on 16 vCPUs (Intel Xeon).", "r²SCAN+rVV10 relaxation, 5 runs (54 atoms): from 6 s (24 k-points, 2 steps) to 45 s (24 k-points, 16 steps) on 16 vCPUs, summing to 1.9 min.", "r²SCAN+rVV10 single point with band energies, 2 runs (54 atoms, 24 k-points): 21 s (bands at 10 k-points) and 38 s (bands at 64 k-points) on 16 vCPUs (Intel Xeon).", "Together these used 62 vCPU-minutes."]}}